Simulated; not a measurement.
{"material": "amorphous Sb₅₉Se₄₁", "family": "selector and phase-change alloys", "design": {"base": "Sb", "second": "Se", "second_percent": 41, "third": null, "third_percent": 0, "fourth": null, "fourth_percent": 0}, "nominal_atomic_percent": {"Sb": 59.0, "Se": 41.0}, "method": "One cell of this glass, which learned potentials quenched from the melt and DFT then relaxed. One cell's values scatter about the glass's. The melts were cooled under a load, which was chosen to bring six trial glasses near their measured densities. So fast a quench leaves more disorder than a real glass has, and the composition may really crystallise or unmix. VASP then calculated the cells in r²SCAN+rVV10 at one k-point, without spin. A cell counts as relaxed if no force is over 0.15 eV/Å. A learned potential proposes how the ions follow a strain or a field, and directions in which it slides are pinned. That can leave one cell's modulus a fifth too high. The moduli are Voigt's averages, an upper bound. Neighbours are counted within 0.4 Å of the sum of their covalent radii but not across four-membered rings, and their means are over the atoms. The mean bond length averages each kind of bond's median. The formation energy is from the elements' crystals and molecules, whose runs had their own cutoff and k-meshes, with no correction. The electrons' responses are plain r²SCAN's. The spectrum is of independent electrons on a finer mesh, with the empty bands raised by HSE06's shift. Tauc's line is fitted where α is 100,000 to 400,000 per cm. The index is at 1550 nm, from that spectrum alone. The index leaves out the defects' absorption, below the Tauc gap or under 0.25 eV in r²SCAN. A nearly gapless cell's index can be a fifth from the others'.", "check_against_measurements": {"summary": "Against measurements on chalcogenide films and glasses, this method's mean error, and its root-mean-square error in a change, were: density 3% low and 4% (32 cases, and 1 with no value); Young's modulus 14% low and 20% (32 cases); index 7% high and 11% (18 cases); dielectric constant κ 4% high and 24% (8 cases, and 2 with no value); Tauc gap 22% low and 29% (27 cases). Over amorphous materials of all sorts, they were 1% high and 2% for 50 bond lengths, and 1% high and 13% for 53 coordination numbers. Between like materials the Tauc gap did no better than predicting no change. There were too few cases to judge dielectric constant κ. No formation energy or thermal conductivity was compared.", "properties": {"density": {"bar": "met", "least_change_taken_as_resolved": "10%"}, "Young's modulus": {"bar": "missed, with an error in a change of 20%, against a bar of 13% and 44% for predicting no change", "least_change_taken_as_resolved": "22%"}, "refractive index": {"bar": "missed, with an error in a change of 11%, against a bar of 3.5% and 22% for predicting no change", "least_change_taken_as_resolved": "13%"}, "mean bond length": {"bar": "missed, with an error in a change of 2.7% among films, against a bar of 2% and 22% for predicting no change", "least_change_taken_as_resolved": "4%"}, "mean coordination number": {"bar": "missed, with an error in a change of 13% (15% among films), against a bar of 10% and 69% for predicting no change", "least_change_taken_as_resolved": "17%"}}, "failed": {"Tauc gap, between like materials": "an error in a change of 29%, against a bar of 9% and 24% for predicting no change"}}, "atoms_in_the_cell": {"Sb": 58, "Se": 40}, "density_g_per_cm3": 5.575, "youngs_modulus_gpa": 22.621, "mean_coordination": 2.714, "mean_bond_length_angstrom": 2.747, "formation_energy_ev_per_atom": -0.053, "bulk_modulus_gpa": 19.241, "shear_modulus_gpa": 8.673, "failures": [], "structure_from_the_learned_potential": {"cubic_cell_side_angstrom": 14.248, "positions_angstrom": {"Sb": [[13.713, 7.081, 4.144], [6.419, 12.195, 3.274], [2.38, 6.293, 4.87], [14.205, 0.749, 6.253], [3.94, 3.016, 1.727], [12.061, 13.213, 0.836], [12.167, 10.101, 4.315], [5.615, 7.834, 3.808], [7.704, 2.826, 13.29], [12.96, 7.798, 6.933], [6.351, 12.01, 10.226], [8.634, 12.767, 8.127], [5.232, 10.217, 8.228], [3.621, 13.29, 5.117], [14.23, 12.695, 8.96], [0.705, 3.282, 5.053], [4.475, 4.404, 5.881], [3.269, 7.39, 8.841], [1.646, 5.487, 13.233], [9.227, 11.857, 12.006], [11.078, 2.861, 10.089], [7.04, 6.838, 11.53], [14.075, 13.126, 4.076], [11.364, 1.501, 5.601], [2.307, 14.04, 9.89], [4.226, 10.013, 2.328], [6.216, 0.231, 0.133], [7.944, 2.925, 7.952], [5.463, 0.528, 10.465], [7.939, 9.821, 3.815], [5.339, 6.81, 13.891], [6.395, 1.929, 4.497], [4.307, 10.967, 12.003], [1.879, 12.345, 0.857], [13.268, 8.205, 10.537], [10.333, 13.004, 5.545], [1.503, 2.103, 13.202], [1.829, 8.427, 1.93], [13.975, 5.455, 1.094], [2.861, 0.773, 7.306], [0.101, 5.486, 10.787], [2.165, 3.706, 7.542], [5.732, 9.665, 14.198], [5.812, 4.47, 10.526], [11.812, 6.851, 14.066], [10.507, 8.984, 9.388], [11.015, 5.677, 7.129], [13.48, 9.126, 13.266], [9.73, 1.988, 2.047], [2.03, 8.328, 13.339], [0.793, 2.25, 10.406], [0.116, 13.639, 13.202], [13.182, 2.895, 0.015], [9.962, 5.925, 3.287], [12.116, 4.516, 12.167], [1.631, 9.366, 10.25], [7.553, 7.216, 6.269], [8.491, 9.12, 1.068]], "Se": [[10.166, 4.472, 1.13], [1.751, 11.54, 4.811], [7.356, 12.278, 0.696], [6.376, 3.607, 2.423], [10.55, 8.625, 5.746], [12.765, 0.936, 10.592], [14.24, 10.755, 1.63], [1.1, 0.219, 2.157], [8.363, 3.422, 5.395], [8.74, 4.703, 11.932], [3.303, 6.083, 2.328], [12.074, 1.493, 3.034], [5.076, 8.643, 10.686], [7.894, 0.969, 11.36], [5.949, 1.319, 7.631], [3.048, 2.439, 4.21], [8.129, 14.192, 3.907], [5.18, 3.333, 12.906], [9.298, 9.257, 11.68], [11.064, 8.072, 2.204], [3.536, 8.526, 5.487], [12.481, 11.681, 6.435], [12.542, 3.766, 8.118], [3.309, 5.216, 10.375], [10.238, 0.639, 14.11], [10.478, 11.789, 3.166], [5.571, 11.91, 6.077], [11.104, 11.198, 13.757], [1.143, 6.264, 7.542], [5.989, 5.78, 7.734], [4.288, 13.72, 12.846], [13.911, 11.714, 11.392], [1.454, 10.697, 8.038], [10.011, 6.443, 9.501], [7.303, 6.793, 1.456], [9.709, 0.907, 8.069], [12.185, 4.95, 4.319], [7.685, 9.389, 7.758], [4.561, 0.4, 2.084], [10.598, 12.233, 9.759]]}}, "structure_relaxed_by_dft": {"cubic_cell_side_angstrom": 14.494, "positions_angstrom": {"Sb": [[13.865, 7.419, 4.543], [6.49, 12.63, 3.185], [2.678, 6.286, 4.653], [0.057, 0.814, 6.454], [4.069, 3.336, 1.79], [11.942, 13.689, 1.229], [12.152, 9.806, 3.98], [5.773, 8.201, 3.765], [7.819, 2.888, 13.298], [12.695, 8.011, 7.113], [6.47, 12.041, 10.43], [8.966, 13.02, 8.38], [5.204, 10.446, 8.328], [3.741, 13.566, 5.246], [14.388, 12.68, 9.338], [0.579, 3.335, 5.071], [4.477, 4.38, 5.943], [3.235, 7.462, 8.842], [1.776, 5.702, 13.496], [9.457, 11.802, 12.356], [11.376, 2.822, 10.379], [7.117, 7.078, 11.516], [14.358, 13.287, 4.343], [11.628, 1.301, 5.663], [2.389, 14.124, 9.746], [4.192, 10.311, 2.274], [6.167, 0.339, 0.062], [8.192, 2.541, 8.218], [5.61, 0.328, 10.537], [7.964, 10.216, 3.754], [5.519, 6.985, 13.945], [6.39, 1.853, 4.648], [4.344, 11.165, 12.174], [1.829, 12.652, 0.935], [13.47, 8.081, 10.888], [10.733, 13.014, 5.638], [1.7, 1.675, 13.503], [1.759, 8.745, 1.994], [14.403, 5.427, 1.158], [2.999, 0.925, 7.314], [0.233, 5.437, 11.041], [2.024, 3.968, 7.54], [5.671, 9.845, 14.396], [5.911, 4.63, 10.574], [12.109, 6.641, 14.315], [10.864, 9.042, 9.734], [11.127, 5.6, 7.301], [13.506, 9.129, 13.519], [9.844, 2.207, 2.287], [1.842, 8.552, 13.618], [0.993, 2.046, 10.722], [14.446, 13.847, 13.572], [13.719, 2.774, 0.133], [10.028, 6.188, 3.216], [12.619, 4.317, 12.527], [1.536, 9.305, 10.389], [7.448, 7.349, 6.355], [8.412, 9.54, 0.951]], "Se": [[10.258, 4.574, 1.133], [1.862, 11.808, 5.098], [7.498, 12.72, 0.757], [6.457, 3.732, 2.767], [10.501, 8.738, 5.744], [13.143, 0.873, 10.798], [0.116, 10.867, 1.853], [1.156, 0.2, 2.384], [8.308, 3.318, 5.734], [8.843, 4.662, 11.793], [3.662, 6.169, 2.194], [12.256, 1.622, 3.095], [5.079, 8.736, 10.804], [7.998, 0.796, 11.597], [6.627, 0.514, 7.885], [2.971, 2.635, 4.166], [8.183, 0.021, 4.039], [5.308, 3.484, 12.955], [9.793, 9.192, 12.124], [11.055, 8.261, 1.947], [3.71, 8.556, 5.455], [12.832, 11.625, 6.325], [12.838, 3.997, 8.533], [3.363, 5.321, 10.376], [10.224, 0.853, 0.095], [10.472, 12.37, 3.067], [5.632, 12.069, 6.177], [11.412, 11.673, 14.081], [1.109, 6.483, 7.511], [5.773, 6.064, 7.759], [4.288, 13.842, 13.035], [0.635, 11.976, 11.811], [1.204, 10.657, 8.208], [9.903, 6.647, 9.404], [7.465, 7.057, 1.245], [10.265, 0.798, 8.276], [12.32, 5.345, 4.154], [7.6, 9.518, 7.82], [4.612, 0.528, 2.075], [10.833, 12.372, 10.209]]}}, "run_times": ["melt and quench on a learned NEP in LAMMPS, and an anneal on PET-MAD-S 1.6, 6 runs (98 to 102 atoms): 809 to 1,423 s each on 4 vCPUs (AMD EPYC, Intel Xeon).", "r²SCAN+rVV10 relaxation in VASP, 6 runs (98 to 102 atoms): 457 to 1,535 s each on 16 vCPUs (AMD EPYC, Intel Xeon).", "r²SCAN response to a field in VASP, 3 runs (98 to 102 atoms): 2,495 to 3,554 s each on 16 vCPUs (AMD EPYC, Intel Xeon).", "r²SCAN+rVV10 force constants in VASP, 3 runs (98 to 102 atoms): 390 to 673 s each on 16 vCPUs (AMD EPYC, Intel Xeon).", "r²SCAN+rVV10 elastic constants in VASP, 6 runs (98 to 102 atoms): 691 to 1,235 s each on 16 vCPUs (AMD EPYC, Intel Xeon).", "HSE06 levels in VASP, 4 runs (98 to 102 atoms): 150 to 266 s each on 16 vCPUs (AMD EPYC, Intel Xeon).", "r²SCAN optical spectrum in VASP, 4 runs (98 to 102 atoms): 394 to 894 s each on 16 vCPUs (AMD EPYC, Intel Xeon).", "r²SCAN response to a field in VASP, with no result: 76 s on 16 vCPUs (Intel Xeon)."]}